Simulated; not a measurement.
{"film": "amorphous InGaZnO₄ (cooled at 270 K/ps)", "defect": "one added O", "series": "Added O atoms in amorphous InGaZnO₄ (cooled at 270 K/ps), from site to site", "method": "Plane-wave PAW DFT in our DFT code, at the one k-point (¼, ¼, ¼) and at the film's own fixed lattice. r²SCAN found the structures, with the middle of a smooth cutoff at 330 eV in the searches and then at 540 eV. HSE06, DD-PBE0 and HISS are single points at those structures, at 510 eV. DD-PBE0 has 1/ε∞ = 0.279 of exact exchange, by the film's calculated ε∞, and HISS is a double range-separated hybrid. An even number of electrons was relaxed without spin, and then tested for a lower magnetic state in r²SCAN, but in the hybrids only at a peroxide's saddles with a narrow gap. \"HSE06, relaxed\" is no single point, but has each structure converged again in HSE06. At each charge DFT relaxed starting structures about the site. Where a first round of those gave a form of the wanted sort, with an even number of electrons, a learned potential proposed more. The lowest form of that sort was taken, which needn't be the lowest in the cell. Where hops were searched, it then settled, step by step, into any lower minimum that it reaches with its charge kept, either over less than 0.2 eV or, if that minimum is no hop away, by a way no higher than its lowest hop. The film wasn't annealed about it. At −2 the added O is an oxide ion like the rest, and is taken to be the one that is left over when all O are matched to the perfect film's sites by the least movement. At 0 two O are bonded, as a peroxide. The first starts lay within about 3.5 Å of the chosen O, and were followed wherever they relaxed to. The charge −1, which has one hole within 4.2 Å of the added O, was searched from their forms. A single hole counts as trapped if two atoms have at least 0.45 of its spin in r²SCAN, by Hirshfeld's moments. r²SCAN tends to spread a hole, and to distort the film too little about it. It may find none where a hybrid would, and the hybrids' single points may bind one too weakly. That, or a missed form, would make the correlation energy U too low. So a hole was also relaxed in HSE06 directly, with the metals pushed back from one O near the defect, and the spin set there. It began from r²SCAN's lowest minimum, or from the form with no hole, and r²SCAN's starts may include its result. In \"HSE06, relaxed\", levels and comparisons between sites take the lower of the two forms, unless that hole went over 4.2 Å away. Where it's over 0.1 eV the lower, those comparisons leave out the other methods' values that involve this charge, as a film's means always do. They leave out those values in every method where HSE06's hole didn't stay at the defect, and r²SCAN's lies over 0.2 eV above one that spread or went elsewhere. A formation energy has the Fermi level at the same method's conduction edge, counts O from ½O₂ at rest, and has Kumagai and Oba's correction for a charge's images. A level (q/q′) is the Fermi level at which those charges' lowest forms tie. Unless they say otherwise, levels are counted from the same method's conduction edge in the perfect cell, with its atoms at rest, so a positive one is in the band. The valence edge is that cell's highest filled level, and a level under it means that the holes would rather be in the band. Two charges' forms may lie at different places, and what is calculated from both then includes the energy of that move. The edges are from a 2×2×2 mesh through Γ. Electrons that spread over more than a quarter of the atoms are the band's, and give no value. Atoms' charges and spins, lengths and harmonic wavenumbers are r²SCAN's, the last with all but the defect's own atoms held. A free energy adds the ideal gases, those atoms' modes and an O₂'s spin states, less the chosen O's three modes for each O of the film that those atoms include or replace, and no other change in the film's vibrations or edges. To see whether the glass itself had relaxed, each of r²SCAN's forms was undone and relaxed, which can miss a gain. A form one hop away wasn't, and may include one. It's the end of a hop that was recorded, and others may end lower. In, Ga and Zn count as bonded to O, F or N within 2.65, 2.35 and 2.5 Å, and to Cl within 0.35 more. Two anions are bonded within 2.1 Å, or 2.3 with Cl. A metal's count of O leaves out an added O₂. Its bond to O is broken or made if it passes that length by 0.15 Å on both sides. Coordinates are in Å from the middle of the defect's anions, or from the O that has most of a lone hole, as are a form's distances to the chosen site and to other forms. The film's change leaves out any atom that is added or taken out, with its bonds.", "film's_making": "The film is modelled by 8 cubic, periodic and stoichiometric cells of 168 atoms, with no surface and no hydrogen of their own. A learned potential cooled each from a melt, at 270 K/ps from 1,900 to 700 K, at no pressure. r²SCAN relaxed the cells to zero pressure, though a cube keeps a shear stress of about 1 GPa, and aged them: it put a vacancy (neutral, and +2) or a proton at each O, or a hydride beside each metal atom, relaxed, undid that and relaxed again, and kept any form that was over 0.04 eV lower with no O–O or metal–metal bond. A wider search can still find lower ones. A sputtered or ALD film isn't made so, and its structure may differ.", "known_errors": "At 30 sites of ten such defects in three compositions, r²SCAN's search was repeated with up to twice the starts and other random shakes. Of their 55 forms, 51 kept their energy within 0.05 eV. The other four differed by 0.3 to 0.5 eV (20 to 35% of r²SCAN's mean gap), two each way, so a search can miss a lower form. In cells four times as large, relaxed again in r²SCAN at the lower cutoff and with no new search, 55 formation energies moved by 0.13 eV, and 39 levels by 0.12 (root mean squares; both about 9% of that gap). Those of charged added O, of two holes and of two trapped electrons moved by up to 0.5. At the same structures, 16 r²SCAN levels differed in VASP by 0.04 eV, and 47 formation energies by 0.08 (root mean squares; 3 and 6% of that gap). From each method's conduction edge, 27 two-electron levels of added O, and of N, F or Cl in an O's place, lay on average 0.60 eV higher in r²SCAN than in the RPA with G₀W₀'s edge, and 0.42 higher in HSE06 (20 and 14% of G₀W₀'s gap). DD-PBE0's and HISS's differed from the RPA's by 2 and 4% of it (root mean squares).", "lab_check": "No energy or level of this defect in an amorphous film was compared with a measurement, so those and their trends with composition are unchecked. We found no sound measured energy of a peroxide of In, Ga or Zn. In crystals, the enthalpies of making Li₂O₂, SrO₂ and BaO₂ from their metals' oxides and O₂ were compared with measured ones, at 298 K and with r²SCAN's harmonic modes. HSE06's were too high by 0.29 eV for each added O (a root mean square; 49% of their size), which misses our bar of 0.2 eV, DD-PBE0's by 49%, HISS's by 41% and r²SCAN's by 27%. HSE06's changes between metals were off by 17% of the measured changes, within our bar of 50%. HSE06's gap of amorphous InGaZnO₄ is 21% under measured ones, and DD-PBE0's and HISS's are 8 to 9% over.", "cell": {"atoms": "In24 Ga24 Zn24 O96", "side_Å": 13.01, "film's_density_g/cm³": 5.75}, "site": "cell 3, site 101, an O that was chosen at random, apart from its cell's others", "cell's_gap_eV": {"r²SCAN": 1.24, "HSE06": 2.32, "DD-PBE0": 3.29, "HISS": 3.19, "HSE06, relaxed": 2.4}, "calculated_static_permittivity_in_the_correction": 12.3, "charges": [{"charge": "0", "starting_structures": "39", "it_is": "a peroxide ion", "bonds": ["O–O at 1.482 Å"], "its_anions": [{"atom": "O", "its_metals_(and_how_many_O_each_has)": "Ga at 1.98 Å (4 O), Ga at 2.12 Å (5 O)", "Bader_charge_e": -0.74}, {"atom": "O", "its_metals_(and_how_many_O_each_has)": "In at 2.09 Å (5 O), In at 2.22 Å (7 O)", "Bader_charge_e": -0.68}], "from_the_chosen_site_Å": 2.83, "film's_change": {"furthest_move": "O by 0.41 Å"}, "atoms_within_3.5_Å_xyz": "O -0.50 0.12 0.54; O 0.50 -0.12 -0.54; In -0.84 -1.11 -1.81; Ga 0.12 1.62 1.67; Ga -0.25 -1.27 2.12; In 2.51 -0.16 0.41; O 1.75 1.79 0.92; O 1.44 -1.82 1.37; O -1.75 0.83 -2.18; O -0.06 0.36 3.00; O -2.79 -1.44 -0.99; O -0.46 -3.14 -0.97; Ga -3.14 0.48 -1.06; O -1.60 -2.48 1.71; O 2.93 0.05 -1.81", "its_own_atoms'_wavenumbers_cm⁻¹": [888, 567, 434, 353, 247, 243], "formation_energy_eV": {"r²SCAN": 0.7, "HSE06": 0.87, "DD-PBE0": 0.87, "HISS": 0.83, "HSE06, relaxed": 0.86}, "to_add_for_a_free_energy_eV": {"against": "0.2 bar of O₂"}}, {"charge": "−1", "starting_structures": "16, of which 14 trapped their charge on other atoms", "its_anions": [{"atom": "O", "its_metals_(and_how_many_O_each_has)": "Ga at 1.97 Å (5 O), Ga at 2.04 Å (5 O), Ga at 2.08 Å (5 O)", "Bader_charge_e": -0.95, "spin": 0.62}], "atoms_with_at_least_0.1_of_the_hole's_spin": [{"atom": "O", "its_metals_(and_how_many_O_each_has)": "Ga at 1.97 Å (5 O), Ga at 2.04 Å (5 O), Ga at 2.08 Å (5 O)", "Bader_charge_e": -0.95, "spin": 0.62, "is_the_defect's_own_atom": true}, {"atom": "O", "its_metals_(and_how_many_O_each_has)": "Ga at 1.84 Å (5 O), Zn at 1.93 Å (4 O), In at 2.16 Å (5 O)", "Bader_charge_e": -1.22, "spin": 0.16, "from_the_first_Å": 2.53, "is_the_defect's_own_atom": false}], "from_the_chosen_site_Å": 2.67, "film's_change": {"furthest_move": "Ga by 0.35 Å"}, "atoms_within_3.5_Å_xyz": "O 0.00 0.00 0.00; Ga -1.61 0.92 -0.66; Ga 0.35 -2.00 0.26; Ga 1.13 0.47 1.68; O 0.38 -1.35 2.03; O -2.34 0.31 0.91; O 2.50 0.94 0.48; O -0.64 2.42 -1.05; O 1.93 -1.83 -0.66; O -1.20 -2.56 -0.49; O 0.13 2.08 2.00; O -2.17 -0.06 -2.15; In 2.87 -0.06 -1.35; Ga -2.34 -1.89 -1.74", "formation_energy_eV": {"r²SCAN": -0.11, "HSE06": 0.15, "DD-PBE0": -0.26, "HISS": -0.23, "HSE06, relaxed": 0.09}, "of_which_the_images'_correction_in_r²SCAN_eV": 0.11, "the_hole_as_it_relaxed_in_HSE06_directly,_with_that_method's_lengths_and_spins": {"its_anions": [{"atom": "O", "its_metals_(and_how_many_O_each_has)": "Ga at 2.01 Å (5 O), Ga at 2.10 Å (5 O), Ga at 2.14 Å (5 O)", "spin": 0.79}], "atoms_with_at_least_0.1_of_the_hole's_spin": [{"atom": "O", "its_metals_(and_how_many_O_each_has)": "Ga at 2.01 Å (5 O), Ga at 2.10 Å (5 O), Ga at 2.14 Å (5 O)", "spin": 0.79, "is_the_defect's_own_atom": true}], "from_the_chosen_site_Å": 2.68, "from_the_other_charges'_forms_Å": {"0": 4.7, "−2": 0.5}, "film's_change": {"furthest_move": "Ga by 0.28 Å"}, "formation_energy_eV": {"HSE06, relaxed": 0.09}}}, {"charge": "−2", "starting_structures": "39", "it_is": "an oxide ion", "its_anions": [{"atom": "O", "its_metals_(and_how_many_O_each_has)": "Ga at 1.85 Å (4 O), Ga at 2.00 Å (5 O), Ga at 2.07 Å (5 O), In at 2.34 Å (5 O)", "Bader_charge_e": -1.34}], "from_the_chosen_site_Å": 2.29, "film's_change": {"furthest_move": "O by 0.94 Å", "move_over_0.5_Å": "2 O, 1 Ga and 1 Zn", "bonds_broken": "1 In–O, 1 Ga–O and 2 Zn–O", "bonds_made": "1 Ga–O and 1 Zn–O"}, "atoms_within_3.5_Å_xyz": "O 0.00 0.00 0.00; Ga -1.61 0.80 -0.42; Ga -0.08 -1.94 0.48; Ga 0.82 0.53 1.82; In 2.06 -0.13 -1.11; O -0.01 -1.26 2.22; O 1.43 -2.05 -0.57; O 2.33 0.93 0.73; O -0.96 2.47 -0.82; O -2.63 0.45 1.05; O -1.65 -2.52 -0.24; O -0.20 2.13 2.17; O -2.38 -0.01 -1.91; O 1.68 1.27 -2.61", "its_own_atoms'_wavenumbers_cm⁻¹": [646, 437, 372], "formation_energy_eV": {"r²SCAN": -1.58, "HSE06": -1.75, "DD-PBE0": -2.58, "HISS": -2.59, "HSE06, relaxed": -1.83}, "of_which_the_images'_correction_in_r²SCAN_eV": 0.41, "to_add_for_a_free_energy_eV": {"against": "0.2 bar of O₂", "100 °C": 0.4}}], "between_the_charges'_forms_in_r²SCAN_Å": {"0 and −1": 4.7, "0 and −2": 4.4, "−1 and −2": 0.5}, "levels_from_the_conduction_edge_eV": {"(0/−2)": {"r²SCAN": -1.14, "HSE06": -1.31, "DD-PBE0": -1.72, "HISS": -1.71, "HSE06, relaxed": -1.34}, "(0/−1)": {"r²SCAN": -0.8, "HSE06": -0.71, "DD-PBE0": -1.13, "HISS": -1.07, "HSE06, relaxed": -0.77}, "(−1/−2)": {"r²SCAN": -1.48, "HSE06": -1.91, "DD-PBE0": -2.32, "HISS": -2.35, "HSE06, relaxed": -1.91}}, "those_levels_over_the_valence_edge_eV": {"(0/−2)": {"r²SCAN": 0.1, "HSE06": 1.01, "DD-PBE0": 1.57, "HISS": 1.48, "HSE06, relaxed": 1.06}, "(0/−1)": {"r²SCAN": 0.44, "HSE06": 1.61, "DD-PBE0": 2.17, "HISS": 2.12, "HSE06, relaxed": 1.63}, "(−1/−2)": {"r²SCAN": -0.24, "HSE06": 0.42, "DD-PBE0": 0.97, "HISS": 0.84, "HSE06, relaxed": 0.49}}, "correlation_energy_U,_the_second_electron's_level_less_the_first's_eV": {"r²SCAN": -0.67, "HSE06": -1.19, "DD-PBE0": -1.19, "HISS": -1.28, "HSE06, relaxed": -1.14}, "stablest_of_these_charges_at_the_conduction_edge,_before_any_hop": {"r²SCAN": "−2", "HSE06": "−2", "DD-PBE0": "−2", "HISS": "−2", "HSE06, relaxed": "−2"}, "those_methods_agree_on_it": true, "notes": ["At charge −2, this is the form into which it settled while its hops were searched, 0.04 eV under the first search's lowest in r²SCAN.", "At charge −2, the film doesn't go back once the defect is undone, but in r²SCAN stays 0.21 eV over where it began.", "At charge −1, r²SCAN's search also reached a form that is 0.71 eV lower, but isn't counted, as it traps its charge on other atoms.", "In r²SCAN the level (−1/−2) is under the valence edge, so that charge's holes would rather be in the band."], "note_on_the_runs": "A run of rough relaxations has up to four, with the time of all and the steps of the longest.", "run_times": ["rough r²SCAN relaxations of a search, in our DFT code, 42 runs (168 to 169 atoms): 94 to 1,708 s each on 4 vCPUs (AMD EPYC, Intel Xeon).", "relaxations with a learned potential, and not DFT, 2 runs (169 atoms): 7 s each on one shared H100.", "r²SCAN relaxation and single point, in our DFT code, 7 runs (168 to 169 atoms): 244 to 840 s each on 8 vCPUs (AMD EPYC, Intel Xeon).", "single points in HSE06, DD-PBE0, HISS, with the search for lower states, in our DFT code, 5 runs (169 atoms): 40 to 117 s each on one H100.", "HSE06 relaxation and single point, in our DFT code, 7 runs (169 atoms): 32 to 73 s each on one H100.", "r²SCAN force constants by finite differences, in our DFT code, 4 runs (168 to 169 atoms): 227 to 1,281 s each on 8 vCPUs (AMD EPYC, Intel Xeon).", "the molecule O₂ in each method, in our DFT code (2 atoms): 69 s on one H200.", "rough r²SCAN relaxations of a search, in our DFT code (168 atoms): 48 s on 8 vCPUs (AMD EPYC).", "single points in HSE06, DD-PBE0, HISS, with the search for lower states, in our DFT code (168 atoms): 41 s on one H200.", "HSE06 relaxation and single point, in our DFT code (168 atoms): 22 s on one H200.", "single points in r²SCAN, HSE06, DD-PBE0, HISS, with the search for lower states, in our DFT code (168 atoms): 120 s on one H200.", "single points in HSE06, with the search for lower states, in our DFT code (168 atoms): 39 s on one H200."]}